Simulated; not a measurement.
{"formula": "KCdCo2Cl8", "space_group": "P-1", "property": "Bader charges", "method": {"name": "r²SCAN+U+rVV10 (U = 2.3 eV on Co), with Bader's analysis of the density", "program": "our DFT code", "known_error": "In our tests on over 100 crystals, our DFT code's and VASP's mean charges of an element differed by 0.01 e in the median, and by about 0.3 e at most, in perchlorates, where our DFT code's match a calculation with all the electrons."}, "notes": ["Sites are numbered by element in the order of the structure's list, and are given only where an element's atoms differ by 0.05 e or more.", "A Bader charge is not an oxidation state: in a salt it's usually smaller, and in an alloy it also counts how the atoms share the space.", "Our own script averages the atoms' charges, and gives any maximum of the density on a bond between two like atoms of a non-metal or metalloid to those atoms.", "The remaining notes are on the crystal's structure and ground state.", "In our tests on five chlorides and bromides, the gap in r²SCAN with a U was up to 1.5 eV too narrow.", "r²SCAN+U+rVV10 can choose the wrong magnetic order, or give one to a crystal that really has none."], "caution": "The crystal's structure or ground state is in some doubt; see the notes after the results.", "values": {"mean_charges_e": {"K": 0.9, "Cd": 1.25, "Co": 1.29, "Cl": -0.59}, "charges_of_unlike_sites_e": {"Cl1": -0.61, "Cl2": -0.61, "Cl3": -0.55, "Cl4": -0.6}, "mean_basin_volumes_Å3": {"K": 23.2, "Cd": 15.7, "Co": 12.1, "Cl": 29.5}}, "structure": {"cell": {"a": 6.207, "b": 6.309, "c": 9.366, "alpha": 71.87, "beta": 73.12, "gamma": 60.63}, "sites": [["K", "1a", 0, 0, 0], ["Cd", "1h", 0.5, 0.5, 0.5], ["Co", "2i", 0.2485, 0.2411, 0.253], ["Cl", "2i", 0.1151, 0.7858, 0.6764], ["Cl", "2i", 0.2062, 0.5748, 0.319], ["Cl", "2i", 0.3453, 0.2971, 0.0026], ["Cl", "2i", 0.4313, 0.115, 0.6643]], "relaxed_in": "r²SCAN+U+rVV10 (U = 2.3 eV on Co)", "starting_structure": "a calculated one from the Alexandria database"}, "ground_state": {"method": "r²SCAN+U+rVV10", "program": "our DFT code", "energy_above_hull_meV_per_atom": 99, "magnetic_order": "antiferromagnetic", "kind_of_order_is_decided_in_this_method": false}, "notes_on_the_results": {"notes": ["The remaining notes are on the crystal's structure and ground state.", "The crystal's relaxation began in space group R-3 with 12 atoms in the primitive cell, and didn't keep that symmetry.", "The magnetic order is undecided, since the lowest states are too close to rank with confidence."]}, "run_times": {"this_property": ["Our DFT code, r²SCAN+U+rVV10 single point with Bader charges (24 atoms, 192 k-points, spin-polarised): 4.0 min on 16 vCPUs (Intel Xeon)."]}}